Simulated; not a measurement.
{"subject": "a clean grain boundary", "material": "Sn (β-tin)", "boundary": "(301)[010] symmetric tilt boundary", "method": "Plane-wave PAW DFT in our DFT code, at 0 K, without vibrations or spin–orbit coupling. The cell is a periodic bicrystal of 40 atoms, with two equivalent boundaries about 17 Å apart. r²SCAN relaxed its atoms (to 0.01 eV/Å, from a shaken start in place of the program's test for saddles) and its third vector, with the other two held at r²SCAN's bulk lattice. The boundary's energy is the bicrystal's excess over the perfect crystal, on the same k-points in the plane. The work of separation is the energy to part one boundary into two faces in the same repeat, so it has no plastic work and no larger reconstruction. The faces are as the cut leaves them, and may keep part of the boundary. r²SCAN relaxed the faces on a coarser mesh, and their energy is on the bicrystal's. The values in PBEsol and RPBE are single points on r²SCAN's structures, scaled evenly to each method's own bulk volume. The bicrystal's mesh has 110 k-points, a Gaussian smearing of 0.15 eV is extrapolated to none, and the smooth cutoff's middle is 450 eV in r²SCAN, 450 eV in PBEsol and 450 eV in RPBE. The search for lower electronic states was on for these energies.", "search": "Potentials only proposed the structures. 28,546 trials, many with annealing, varied the grains' slide and the boundary's number of atoms, in repeats of up to 3 coincidence cells. Most ran on the learned potential NEP89, and the learned potential PET-MAD ranked the best. The first two searches, which were independent, ended on the same energy. No other form came close on the potential, and r²SCAN relaxed this one. The cut is the weakest that the potential found among 12 flat and wavy ones.", "lab_check": "This sort missed its lab check, of clean boundaries in metals. The median of three of our higher-energy boundaries stood for a polycrystal. The energies were measured hot, and ours are at 0 K. Works of separation are unchecked.", "our_tests": "These are of samples from all our crystals. Of 62 boundaries searched again, about three times as long and from other seeds, 4 fell by 3 to 5% in energy and no other by over 1%. In 30, grains 1.7 times as thick changed the energy by 1.3% on average (at most 6.5%), and the excess volume by 0.03 Å (10% of its mean). Relaxing 13 again, with no symmetry and the program's own tolerances and test for saddles, left 12 within 0.5%, while one grain of the other transformed. On six, VASP's r²SCAN was within 3% of our DFT code's in the work of separation, and in the energy within 4%, or 0.003 J/m² for a twin of 0.02.", "doubts": ["In our r²SCAN single points α-tin lies about 0.12 eV an atom below β-tin, and the simple hexagonal form only 0.006 above, so open or wide cores may be favoured.", "Some of these results are doubtful; see the notes after them."], "geometry": {"relation": "The upper grain is the lower one turned by 180° about the boundary's normal.", "disorientation_deg": 63, "lower_grain's_directions": {"x": "[010]", "y": "[-103]"}, "r²SCAN_lattice_constants_A": [5.883, 5.883, 3.189], "in_series": ["symmetric tilt about [010], at 117° (the tilt angle, which is 0° on (001))", "twins by 180° about the boundary's normal"]}, "boundary_energy_J_m2": {"r²SCAN": 0.086, "PBEsol": 0.084, "RPBE": 0.061}, "work_of_separation_J_m2": {"r²SCAN": 0.86, "PBEsol": 1.03, "RPBE": 0.54}, "agreement": "The methods agree on the sign of the boundary's energy, and span 29% of r²SCAN's value. The methods agree on the sign of the work of separation, and span 57% of r²SCAN's value.", "r²SCAN_plain_faces": {"about": "r²SCAN relaxed the perfect crystal's slab, 14 Å thick or more and in its smallest repeat, at the flat cut on this plane that the potential found weakest. Where the grains' planes differ, it's the mean of their two slabs. The work to those faces is the work of that cleaving less the boundary's energy. ", "work_of_cleaving_the_perfect_crystal_J_m2": 0.97, "work_of_separation_to_those_faces_J_m2": 0.88}, "r²SCAN_form": {"about": "A bond joins atoms within 4.12 Å. An atom is disturbed if its nearest shells, of twelve or more atoms, lie, as a root mean square, over a tenth of the shortest bond from their places in either grain. A hole's radius is the distance from its middle to the nearest nucleus. Counts are for one boundary.", "excess_volume_A3_per_A2": -0.2, "repeat_in_coincidence_cells": 1, "repeat's_area_A2": 33.0, "the_boundary's_plane_is": "a mirror", "disturbed_atoms_per_nm2": 18.2, "net_bonds_missing_per_nm2": 0.0, "bonds_cut_in_separation_per_nm2": 30.3, "shortest_distances_A": {"bicrystal": {"Sn–Sn": 2.97}, "bulk": {"Sn–Sn": 3.05}}, "roomiest_hole's_radius_A": {"bicrystal": 2.34, "bulk": 2.27}}, "r²SCAN_sites": {"about": "The 10 most disturbed of the boundary's unlike sites, and then the bulk's.", "columns": ["element", "height_over_the_boundary_A", "in_each_repeat", "bonds", "shortest_bond_A", "mean_bond_A", "voronoi_volume_A3", "bader_charge_e"], "rows": [["Sn", 0.0, 1, 8, 3.01, 3.2, 27.3, 0.0], ["Sn", 0.0, 1, 12, 3.01, 3.51, 27.8, 0.0], ["Sn", 1.83, 2, 10, 2.97, 3.37, 26.8, 0.0], ["Sn", 1.5, 2, 10, 2.97, 3.37, 26.8, 0.01], ["Sn", 3.37, 2, 10, 3.01, 3.38, 27.6, 0.0], ["Sn", 3.15, 2, 10, 3.01, 3.38, 27.4, 0.0], ["Sn", 4.8, 2, 10, 3.0, 3.37, 27.0, 0.0], ["Sn", 5.12, 2, 10, 3.0, 3.36, 27.1, -0.01], ["Sn", 6.74, 2, 10, 3.02, 3.37, 27.5, 0.01], ["Sn", 6.44, 2, 10, 3.02, 3.37, 27.5, 0.01], ["Sn", "bulk", null, 10, 3.05, 3.37, 27.6, 0.0]]}, "r²SCAN_structure": {"about": "The relaxed bicrystal, in Cartesian Å. One boundary lies at z = 16.51, and the other at about 0.", "cell": [[5.883, 0.0, 0.0], [-2.942, 5.615, 0.0], [0.0, 0.0, 33.01]], "atoms": ["Sn 4.41 2.75 0.00", "Sn 1.47 3.38 0.00", "Sn 1.47 0.09 1.50", "Sn 4.41 0.31 1.83", "Sn 1.47 2.69 3.15", "Sn -1.47 3.29 3.37", "Sn 1.47 5.49 4.80", "Sn 1.47 0.36 5.12", "Sn 4.41 2.57 6.44", "Sn 1.47 3.16 6.74", "Sn -1.47 5.35 8.08", "Sn 4.41 0.27 8.43", "Sn 1.47 2.45 9.77", "Sn -1.47 3.05 10.07", "Sn 1.47 5.26 11.38", "Sn 1.47 0.12 11.71", "Sn 4.41 2.33 13.13", "Sn 1.47 2.92 13.35", "Sn -1.47 5.30 14.67", "Sn 1.47 5.53 15.01", "Sn -1.47 2.87 16.51", "Sn 1.47 2.24 16.51", "Sn 1.47 5.53 18.00", "Sn -1.47 5.30 18.34", "Sn 1.47 2.92 19.66", "Sn 4.41 2.33 19.88", "Sn 1.47 0.12 21.30", "Sn 1.47 5.26 21.63", "Sn -1.47 3.05 22.94", "Sn 1.47 2.45 23.24", "Sn 4.41 0.27 24.58", "Sn -1.47 5.35 24.94", "Sn 1.47 3.16 26.27", "Sn 4.41 2.57 26.57", "Sn 1.47 0.36 27.89", "Sn 1.47 5.49 28.21", "Sn -1.47 3.29 29.64", "Sn 1.47 2.69 29.86", "Sn 4.41 0.31 31.18", "Sn 1.47 0.09 31.51"]}, "notes_on_the_results": {"doubts": ["With all its atoms free, the cleaved cell's thin grains or its second boundary changed, and r²SCAN's work of separation was 0.79 J/m². So the half of it around that boundary was held, which can leave the work a few per cent high.", "The grains are distorted even in their middles (an atom's neighbours lie up to 0.14 Å from their places), so the two boundaries interact. ", "So small an energy is sensitive to the k-points. "]}, "run_times": ["search for the boundary's low forms, on the learned potential NEP89 (in LAMMPS) and the learned potential PET-MAD, 6 runs: 764 to 1,014 s each on 16 vCPUs (AMD EPYC, Intel Xeon).", "r²SCAN relaxation of the bulk, in our DFT code (2 atoms): 117 s on 16 vCPUs (AMD EPYC).", "r²SCAN relaxation of one form of the boundary, with single points of it and of the perfect crystal, in our DFT code (40 atoms): 20 s on one H100.", "r²SCAN single points of the bicrystal and the perfect crystal, in our DFT code (20 atoms): 353 s on 16 vCPUs (Intel Xeon).", "search for the weakest cut, on the learned potential PET-MAD, 2 runs (40 atoms): 69 to 72 s each on 16 vCPUs (AMD EPYC).", "r²SCAN relaxation and single point of the cleaved cell, in our DFT code, 2 runs (40 atoms): 395 to 521 s each on 16 vCPUs (AMD EPYC, Intel Xeon).", "PBEsol relaxation of the bulk, in our DFT code (2 atoms): 77 s on 16 vCPUs (AMD EPYC).", "PBEsol single points of the bicrystal and the perfect crystal, in our DFT code (20 atoms): 114 s on 16 vCPUs (AMD EPYC).", "PBEsol single point of the cleaved cell, in our DFT code (40 atoms): 238 s on 16 vCPUs (Intel Xeon).", "RPBE relaxation of the bulk, in our DFT code (2 atoms): 103 s on 16 vCPUs (AMD EPYC).", "RPBE single points of the bicrystal and the perfect crystal, in our DFT code (20 atoms): 359 s on 16 vCPUs (Intel Xeon).", "RPBE single point of the cleaved cell, in our DFT code (40 atoms): 176 s on 16 vCPUs (Intel Xeon).", "search for the perfect crystal's weakest flat cut, on the learned potential PET-MAD (18 atoms): 19 s on 8 vCPUs (AMD EPYC).", "r²SCAN relaxation and single point of the cleaved cell, in our DFT code (18 atoms): 162 s on 8 vCPUs (Intel Xeon)."]}